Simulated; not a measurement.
{"formula": "BaVTe3", "space_group": "Cmc2_1", "property": "electric field gradients and quadrupole couplings", "method": {"name": "r²SCAN+rVV10", "program": "dft", "known_error": "In our tests on 74 crystals, none a known magnet or with a U, 83 quadrupole couplings lay typically 10% from the measured ones, but small ones can be far off, and in four salts with nearly degenerate d orbitals Fe's Mössbauer splittings were mostly 1.6 to 3 times too large."}, "notes": ["The gradients are for atoms at rest. Vzz is the tensor's principal value of largest size. A coupling is the size of eQVzz/h, for the isotope's tabulated quadrupole moment Q (Stone, IAEA, INDC(NDS)-0833, 2021). A site's number counts its element's sites in the structure's order.", "Spin–orbit coupling is left out, which can move the gradients at and beside Te. In our tests it moved some heavy elements' by next to nothing, and Bi's in Bi₂Se₃ by over half.", "The gradients are those of the magnetic state, whose order, uneven filling of the orbitals or slight distortion can give a site a gradient or an asymmetry that the structure's symmetry forbids. Where it makes a site's atoms differ, the largest is given. An NQR line leaves out the hyperfine field of that order, which would split it.", "The remaining notes are on the crystal's structure and ground state.", "r²SCAN+rVV10 can give a metal moments that are too large, or that the real one lacks, and can choose the wrong order."], "caution": "Some of these results are doubtful; see the notes after them.", "values": {"sites": {"Ba": {"Vzz_1e21_V_per_m2": -2.98, "asymmetry": 0.75, "isotope": "137Ba", "quadrupole_coupling_size_MHz": 17.0, "highest_NQR_line_MHz": 9.25}, "V": {"Vzz_1e21_V_per_m2": 1.29, "asymmetry": 0.44, "Vzz_axis": "at 31° to its shortest bond (to Te)", "isotope": "51V", "quadrupole_coupling_size_MHz": 1.62, "highest_NQR_line_MHz": 0.34}, "Te1": {"Vzz_1e21_V_per_m2": -15.5, "asymmetry": 0.6}, "Te2": {"Vzz_1e21_V_per_m2": -11.1, "asymmetry": 0.85}}}, "structure": {"cell": {"a": 7.673, "b": 12.842, "c": 6.266}, "sites": [["Ba", "4a", 0, 0.1601, 0], ["V", "4a", 0, 0.4803, 0.2563], ["Te", "4a", 0, 0.328, 0.5288], ["Te", "8b", 0.248, 0.0885, 0.4897]], "relaxed_in": "r²SCAN+rVV10", "starting_structure": "a guess, made by putting other elements into another crystal's structure, and relaxing or resizing it with learned potentials"}, "ground_state": {"method": "r²SCAN+rVV10", "program": "dft", "energy_above_hull_meV_per_atom": 125, "magnetic_order": "ferromagnetic"}, "notes_on_the_results": {"notes": ["By Löwdin's projections, V's d orbitals hold 3.87 electrons, and dxy + dx²−y² − (dxz + dyz)/2 − dz² is +0.14, with z along the axis of Vzz. These counts move charge from anions to cations, so they compare only between sites with like neighbours, and to about 0.03 electron. A positive imbalance makes Vzz more positive, but uneven p orbitals, which aren't counted, often outweigh it.", "At Ba, Te1 and Te2, a coarser mesh of k-points may change the gradient by up to a quarter, or by 0.04 × 10²¹ V/m² where it is small.", "Where the asymmetry is near 1, Vzz's sign and axis say little."]}, "run_times": {"this_property": ["r²SCAN+rVV10 single point with electric field gradients, 2 runs (10 atoms, spin-polarised): 2.6 min (600 k-points) and 3.3 min (1,280 k-points) on 16 vCPUs (Intel Xeon).", "r²SCAN+rVV10 single point (10 atoms, 288 k-points, spin-polarised): 43 s on 16 vCPUs (AMD EPYC).", "Together these used 1.8 vCPU-hours."]}}